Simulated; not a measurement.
{"formula": "N2H9InP2O8", "space_group": "Fdd2", "property": "Seebeck coefficient against doping and temperature", "of": {"carriers": "holes"}, "method": {"name": "Boltzmann equation at a constant relaxation time, on r²SCAN's bands with spin–orbit coupling", "program": "The DFT code and BoltzTraP2 26.3.1", "known_error": "In our only tests with gaps over 1 eV in r²SCAN, on three oxides and TiCoSb, whose gaps reach 2.2 eV, it fell short of all 14 measured coefficients, typically by a third. Our checks add no k-points between the lines that a note describes, so a value can occasionally be off by several times what they show, above all where many bands cross near an edge, as in a supercell."}, "notes": ["Each mass is that of one parabolic band with as many holes and the same conductivity or Seebeck coefficient.", "The values without an axis are for grains of all orientations side by side.", "While one sign of carrier conducts, the coefficient depends on how the relaxation time changes with energy, and not on its length. The second set of values has scattering in proportion to the density of states, which in doped crystals missed measurements by more, nearly always falling short, and sometimes had the wrong sign.", "Doping only moves the Fermi level in the static crystal's bands, which is crude at 10²¹ per cm³. Phonon drag and polarons are left out, and whether the crystal can be so doped or so heated isn't calculated.", "The remaining notes are on the crystal's structure and ground state.", "The gap in r²SCAN is typically 20 to 30% too narrow, by our tests."], "caution": "Some of these results are doubtful; see the notes after them.", "structure": {"cell": {"a": 9.055, "b": 17.662, "c": 9.842}, "sites": [["N", "16b", 0.0759, 0.101, 0], ["H", "8a", 0, 0, 0.7196], ["H", "16b", 0.0233, 0.3743, 0.5242], ["H", "16b", 0.0739, 0.0763, 0.905], ["H", "16b", 0.1606, 0.1395, -0.0059], ["H", "16b", 0.1474, 0.3107, 0.3232], ["In", "8a", 0, 0, 0.3567], ["P", "16b", 0.0339, 0.2989, 0.8758], ["O", "16b", 0.019, 0.1218, 0.3393], ["O", "16b", 0.0775, 0.2522, 0.751], ["O", "16b", 0.0806, 0.0538, 0.7248], ["O", "16b", 0.0905, 0.247, 0.4444]], "relaxed_in": "r²SCAN", "starting_structure": "a calculated one from the Materials Project"}, "values": {"net_doping_per_cm3": [1e+18, 1e+19, 1e+20, 1e+21], "seebeck_coefficient_microvolt_per_K": {"300 K": [790, 592, 393, 188], "600 K": [816, 618, 419, 216], "900 K": [840, 641, 443, 243]}, "seebeck_coefficient_with_scattering_by_density_of_states_microvolt_per_K": {"300 K": [808, 610, 411, 206], "600 K": [822, 624, 424, 220], "900 K": [836, 638, 439, 237]}, "seebeck_coefficient_by_axis_microvolt_per_K": {"a": {"300 K": [788, 590, 391, 185], "600 K": [808, 609, 410, 207], "900 K": [828, 630, 431, 230]}, "b": {"300 K": [null, null, null, 184], "600 K": [909, 711, 513, 324], "900 K": [963, 765, 567, 369]}, "c": {"300 K": [793, 595, 396, 192], "600 K": [817, 619, 420, 217], "900 K": [834, 636, 437, 236]}}, "conductivity_over_relaxation_time_1e18_per_ohm_m_s": {"300 K": [0.0026, 0.026, 0.25, 2.5], "600 K": [0.002, 0.02, 0.2, 1.9], "900 K": [0.0016, 0.016, 0.16, 1.5]}, "conductivity_over_relaxation_time_by_axis_1e18_per_ohm_m_s": {"a": {"300 K": [0.0037, 0.037, 0.37, 3.6], "600 K": [0.0029, 0.029, 0.29, 2.7], "900 K": [0.0022, 0.022, 0.21, 2.0]}, "b": {"300 K": [null, null, null, 0.19], "600 K": [0.00023, 0.0023, 0.023, 0.23], "900 K": [0.0003, 0.003, 0.03, 0.32]}, "c": {"300 K": [0.0037, 0.037, 0.37, 3.6], "600 K": [0.003, 0.03, 0.3, 2.9], "900 K": [0.0024, 0.024, 0.23, 2.2]}}, "fermi_level_below_the_valence_band_top_eV": {"300 K": [-0.19, -0.13, -0.07, 0.0], "600 K": [-0.41, -0.3, -0.18, -0.05], "900 K": [-0.65, -0.47, -0.29, -0.11]}, "conductivity_mass_in_electron_masses": {"300 K": [11, 11, 11, 11], "600 K": [14, 14, 14, 14], "900 K": [18, 18, 18, 18]}, "seebeck_mass_in_electron_masses": {"300 K": [10, 9.9, 9.8, 8.7], "600 K": [6.1, 6.1, 6.0, 5.5], "900 K": [4.9, 4.9, 4.8, 4.6]}, "highest_power_factor_over_relaxation_time_1e10_W_per_m_K2_s": {"300 K": 8.8, "600 K": 9.1, "900 K": 9.0}, "doping_at_that_power_factor_per_cm3": {"300 K": 1e+21, "600 K": 1e+21, "900 K": 1e+21}, "seebeck_coefficient_at_that_power_factor_microvolt_per_K": {"300 K": 188, "600 K": 216, "900 K": 243}, "gap_of_these_bands_eV": 4.78}, "ground_state": {"method": "r²SCAN", "program": "dft", "energy_above_hull_meV_per_atom": 0, "magnetic_order": "none"}, "notes_on_the_results": {"notes": ["The holes are so heavy that they may hop rather than move in bands, which the calculation assumes.", "The bands have a gap of 4.78 eV, against a gap of 4.78 eV without spin–orbit coupling.", "Within 0.3 eV of their top, the valence bands have maxima at Γ (one valley), at the zone-boundary point k = (0, 1, 0) (one valley, 0.02 eV lower), at the zone-boundary point k = (1, 0, 0) (one valley, shared by 2 bands, 0.19 eV lower) and at a point near k = (0.7, 0, 0) (2 valleys, 0.25 eV lower). Here k is in the reciprocal axes of the conventional cell. Valleys with a barrier of under 15 meV between them count as one. Where two bands cross, the interpolation can make the crossing look like a valley.", "The sums count the calculated bands' states within 1.2 eV of the band edges, with BoltzTraP2's limit on the Fermi function's argument (fd._FD_XMAX) set to 60. For the second set, our script finds the mean squared velocity at each energy in bins of 0.005 meV, on up to eight randomly shifted k-meshes.", "BoltzTraP2 interpolated the bands from 195 k-points that symmetry leaves distinct, and misses further points near the edges by about 1 meV. The crystal's lattice planes lie up to 8.8 Å apart, so each k-point near a band edge was put on a line of 12 across the zone, at right angles to those planes. As a check, the sums were repeated with lines of half as many, and with a Fourier series that is smoother from one line to the next, each time with other random shifts. That changes the given tables of Seebeck coefficients and conductivities by 5% or less, with a coefficient's size taken as at least 86 μV/K and at most 500. Any that it changes by over 5%, or doesn't give, is null, as is an axis's coefficient wherever its conductivity is. So is any mass or power factor that rests on one, or itself changes by over 10%, or whose best doping isn't settled.", "The highest power factor is sought among the dopings of 10¹⁷ to 10²¹ per cm³ that give the coefficient the carriers' own sign, and leave the Fermi level within 0.5 eV of the gap. At 300, 600 and 900 K it is still rising at one of those limits."]}, "run_times": {"this_property": ["r²SCAN+SOC single point with band energies, 3 runs (44 atoms, 32 k-points): from 42 s (bands at 4 k-points) to 2.3 min (bands at 30 k-points) on 16 vCPUs (Intel Xeon), summing to 4.5 min.", "r²SCAN+SOC single point with band energies (44 atoms, 32 k-points, bands at 146 k-points): 5.8 min on 16 vCPUs (Intel Xeon).", "BoltzTraP2, band interpolation and Boltzmann transport, 3 runs (44 atoms, 28 bands): from 17 s (195 irreducible k-points) to 20 s (112 irreducible k-points) on 4 vCPUs (AMD EPYC), summing to 57 s.", "BoltzTraP2, band interpolation and search for valleys (44 atoms, 28 bands, 55 irreducible k-points): 3 s on 4 vCPUs (Intel Xeon).", "Together these used 2.8 vCPU-hours."]}}